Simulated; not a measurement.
{"formula": "CdZnTe2", "space_group": "R3m", "property": "Seebeck coefficient against doping and temperature", "of": {"carriers": "electrons"}, "method": {"name": "Boltzmann equation at a constant relaxation time, on HSE06's bands with spin–orbit coupling, as our own script fitted them to its levels and r²SCAN's", "program": "The DFT code and BoltzTraP2 26.3.1"}, "notes": ["BoltzTraP2 interpolated the bands from 127 k-points that symmetry leaves distinct, and misses further points near the edges by about 1 meV.", "Each mass is that of one parabolic band with as many electrons and the same conductivity or Seebeck coefficient.", "The values without an axis are for grains of all orientations side by side.", "While one sign of carrier conducts, the coefficient depends on how the relaxation time changes with energy, and not on its length. The second set of values has scattering in proportion to the density of states, which in doped crystals missed measurements by more, nearly always falling short, and sometimes had the wrong sign.", "Doping only moves the Fermi level in the static crystal's bands, which is crude at 10²¹ per cm³. Phonon drag and polarons are left out, and whether the crystal can be so doped or so heated isn't calculated.", "The remaining notes are on the crystal's structure and ground state.", "The gap in r²SCAN+rVV10 is typically 20 to 30% too narrow, by our tests.", "With spin–orbit coupling a gap in r²SCAN+rVV10 is usually too narrow, so it needn't be nearer the real one than the gap without."], "caution": "Some of these results are doubtful; see the notes after them.", "structure": {"cell": {"a": 4.446, "c": 21.933}, "sites": [["Cd", "3a", 0, 0, 0], ["Zn", "3a", 0, 0, 0.4977], ["Te", "3a", 0, 0, 0.128], ["Te", "3a", 0, 0, 0.6176]], "relaxed_in": "r²SCAN+rVV10", "starting_structure": "a calculated one from the Alexandria database"}, "values": {"net_doping_per_cm3": [1e+18, 1e+19, 1e+20, 1e+21], "seebeck_coefficient_microvolt_per_K": {"300 K": [-218, -74, -22, null], "600 K": [-309, -136, -46, null], "900 K": [-367, -184, -73, null]}, "seebeck_coefficient_with_scattering_by_density_of_states_microvolt_per_K": {"300 K": [-169, -40, 1, null], "600 K": [-250, -83, 0, null], "900 K": [-302, -121, -5, null]}, "seebeck_coefficient_by_axis_microvolt_per_K": {"a": {"300 K": [-219, -75, -24, null], "600 K": [-310, -137, -50, null], "900 K": [-370, -187, -79, null]}, "c": {"300 K": [-217, -72, -16, null], "600 K": [-305, -130, -33, null], "900 K": [-359, -175, -56, null]}}, "conductivity_over_relaxation_time_1e18_per_ohm_m_s": {"300 K": [0.23, 2.1, 13, null], "600 K": [0.21, 2.0, 13, null], "900 K": [0.19, 1.8, 12, null]}, "conductivity_over_relaxation_time_by_axis_1e18_per_ohm_m_s": {"a": {"300 K": [0.25, 2.2, 15, null], "600 K": [0.23, 2.1, 15, null], "900 K": [0.21, 2.0, 14, null]}, "c": {"300 K": [0.21, 1.8, 9.4, null], "600 K": [0.18, 1.7, 9.1, null], "900 K": [0.16, 1.5, 8.6, null]}}, "undoped_seebeck_coefficient_microvolt_per_K": {"900 K": -483}, "undoped_seebeck_coefficient_with_scattering_by_density_of_states_microvolt_per_K": {"900 K": -774}, "undoped_seebeck_coefficient_by_axis_microvolt_per_K": {"a": {"900 K": -455}, "c": {"900 K": -560}}, "undoped_conductivity_over_relaxation_time_1e18_per_ohm_m_s": {"900 K": 0.00063}, "undoped_conductivity_over_relaxation_time_by_axis_1e18_per_ohm_m_s": {"a": {"900 K": 0.00069}, "c": {"900 K": 0.00051}}, "undoped_carriers_of_each_sign_per_cm3": {"900 K": 2600000000000000.0}, "fermi_level_above_the_conduction_band_bottom_eV": {"300 K": [0.01, 0.14, 0.49, null], "600 K": [-0.05, 0.11, 0.48, null], "900 K": [-0.13, 0.08, 0.46, null]}, "conductivity_mass_in_electron_masses": {"300 K": [0.12, 0.14, 0.22, null], "600 K": [0.13, 0.14, 0.22, null], "900 K": [0.15, 0.16, 0.23, null]}, "seebeck_mass_in_electron_masses": {"300 K": [0.11, 0.12, 0.16, null], "600 K": [0.12, 0.12, 0.17, null], "900 K": [0.12, 0.13, 0.18, null]}, "highest_power_factor_over_relaxation_time_1e10_W_per_m_K2_s": {"300 K": 1.3, "600 K": 3.6, "900 K": 7.0}, "doping_at_that_power_factor_per_cm3": {"300 K": 3e+18, "600 K": 1e+19, "900 K": 1e+20}, "seebeck_coefficient_at_that_power_factor_microvolt_per_K": {"300 K": -131, "600 K": -136, "900 K": -71}, "with_a_coefficient_of_at_least_100_microvolt_per_K": {"highest_power_factor_over_relaxation_time_1e10_W_per_m_K2_s": {"900 K": 6.6}, "doping_at_that_power_factor_per_cm3": {"900 K": 2e+19}, "seebeck_coefficient_at_that_power_factor_microvolt_per_K": {"900 K": -128}}, "gap_of_these_bands_eV": 1.38}, "ground_state": {"method": "r²SCAN+rVV10", "program": "dft", "energy_above_hull_meV_per_atom": 21, "magnetic_order": "none"}, "notes_on_the_results": {"notes": ["The bands are r²SCAN's, corrected by a fit to HSE06's own levels at 53 k-points. Near the edges the fit misses a point that is left out of it by about 1 meV, on average.", "The bands have a gap of 1.38 eV, against a gap of 1.01 eV in r²SCAN with spin–orbit coupling.", "Within 0.3 eV of their bottom, the conduction bands have minima at Γ (one valley).", "The undoped values hang on the gap, and the coefficient above all on the assumption that electrons and holes have the same relaxation time. At 900 K they hold only for a perfect crystal, since a real one's defects can outnumber so few carriers. At 300 and 600 K the gap is too wide for the sums to give them.", "A null Seebeck coefficient at one doping is where the Fermi level would lie over 0.5 eV beyond the gap, which wasn't calculated.", "The highest power factor is sought among the dopings of 10¹⁷ to 10²¹ per cm³ that give the coefficient the carriers' own sign, and leave the Fermi level within 0.5 eV of the gap. At 900 K it is still rising at one of those limits. At 900 K its coefficient is under 100 μV/K in size, so the carriers' own conduction of heat would leave a poor thermoelectric.", "The remaining notes are on the crystal's structure and ground state.", "Another structure of this formula, one from the Materials Project in space group I-42d, lies 18 meV per atom below the crystal."], "on_the_method": {"known_error": "In our only tests with gaps over 1 eV in r²SCAN, on three oxides and TiCoSb, whose gaps reach 2.2 eV, it fell short of all 14 measured coefficients, typically by a third."}}, "run_times": {"this_property": ["r²SCAN single point, 2 runs (4 atoms): 6 s (108 k-points) and 7 s (338 k-points) on 4 vCPUs (AMD EPYC).", "r²SCAN single point with band energies, 2 runs (4 atoms, 108 k-points): 4 s (bands at 3 k-points) and 8 s (bands at 68 k-points) on 4 vCPUs (AMD EPYC).", "r²SCAN+SOC single point with band energies, 5 runs (4 atoms, 108 k-points): from 18 s (bands at 8 k-points) to 39 s (bands at 61 k-points) on 4 vCPUs (AMD EPYC), summing to 2.2 min.", "Gaussian-process model of a hybrid's correction to the bands, 3 runs: 1 to 2 s each on 4 vCPUs (Intel Xeon), summing to 4 s.", "HSE06+SOC single point with band energies, 2 runs (4 atoms, 49 k-points, light settings): 65 s (bands at 20 k-points) and 1.7 min (bands at 25 k-points) on 16 vCPUs (AMD EPYC).", "BoltzTraP2, band interpolation and Boltzmann transport (4 atoms, 12 bands, 127 irreducible k-points): 14 s on 4 vCPUs (Intel Xeon).", "BoltzTraP2, band interpolation and search for valleys (4 atoms, 12 bands, 127 irreducible k-points): 13 s on 4 vCPUs (Intel Xeon).", "Together these used 57 vCPU-minutes."]}}